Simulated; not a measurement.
{"formula": "HfNi", "space_group": "Cmcm", "property": "electric field gradients and quadrupole couplings", "method": {"name": "r²SCAN", "program": "our DFT code", "known_error": "In our tests on 74 crystals, 83 quadrupole couplings of various elements lay typically 10% from the measured ones, and within 25% four times in five, though small ones can be far off."}, "notes": ["The gradients are for atoms at rest. Vzz is the tensor's principal value of largest size. A coupling is the size of eQVzz/h, for the isotope's tabulated quadrupole moment Q (Stone, IAEA, INDC(NDS)-0833, 2021).", "Spin–orbit coupling is left out, which can move the gradients at and beside Hf. In our tests it moved some heavy elements' by next to nothing, and Bi's in Bi₂Se₃ by over half.", "The gradient at Ni is less sure than the known error says. In our repeats of gradients over 0.3 × 10²¹ V/m² that passed our other checks, our DFT code's and VASP's sizes differed by over a quarter at 17 of 48 sites of Ni and 12 of 44 of Ir, against 4% of all others."], "caution": "Some of these results are doubtful; see the notes after them.", "structure": {"cell": {"a": 3.214, "b": 9.832, "c": 4.045}, "sites": [["Hf", "4c", 0, 0.1395, 0.25], ["Ni", "4c", 0, 0.4163, 0.25]], "relaxed_in": "r²SCAN", "starting_structure": "a guess, made by putting other elements into another crystal's structure, and relaxing or resizing it with learned potentials"}, "values": {"sites": {"Hf": {"Vzz_1e21_V_per_m2": -4.43, "asymmetry": 0.71, "Vzz_axis": "along b (towards a neighbouring Ni)", "isotope": "177Hf", "quadrupole_coupling_size_MHz": 361, "highest_NQR_line_MHz": 73.2}, "Ni": {"Vzz_1e21_V_per_m2": 5.16, "asymmetry": 0.41, "isotope": "61Ni", "quadrupole_coupling_size_MHz": 20.2, "highest_NQR_line_MHz": 10.4}}}, "ground_state": {"method": "r²SCAN", "program": "our DFT code", "energy_above_hull_meV_per_atom": 0, "magnetic_order": "none"}, "notes_on_the_results": {"notes": ["At Ni, a coarser mesh of k-points may change the gradient by up to a quarter, or by 0.04 × 10²¹ V/m² where it is small.", "The remaining notes are on the crystal's structure and ground state.", "The crystal's relaxation began in space group P2_1/m with 4 atoms in the primitive cell, and ended within 0.03 Å of the higher symmetry of space group Cmcm."]}, "run_times": {"this_property": ["Our DFT code, r²SCAN single point with electric field gradients, 2 runs (4 atoms): 24 s (6,048 k-points) and 72 s (15,200 k-points) on 16 vCPUs (AMD EPYC)."]}}